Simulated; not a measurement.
{"material": "amorphous SiO₂/largely crystalline HfO₂ with an oxide layer of 75% Ge and 25% Th", "family": "dipole layers between amorphous silica and largely crystalline hafnia", "design": {"dopant": "Ge", "codopant": "Th", "share": 25}, "added_cations_1e14_per_cm2": {"Ge": 5.44, "Th": 1.81}, "method": "Learned potentials made this structure. NEP89 quenched the two films, and PET-MAD relaxed them, and then, with every mass set to 25 u, melted the middle of the stack at 5000 K, held it at 3200 K for 4.5 ps, cooled it to 1400 K in 9 ps and then to 100 K, and relaxed it. r²SCAN at 500 eV (PAW, Γ point, dipole correction) then relaxed it for up to 12 steps, towards 0.12 eV/Å. Atoms tagged 0 stayed where the potentials put them, and those tagged 2 moved as one body. The undoped stacks' and crystalline oxides' values were calculated beforehand in the DFT code, with the same PAW files. A threshold shift is the vacuum step of a blank, which is the same stack with a layer of HfO₂, less this stack's.", "check_against_measurements": "This method missed its check: for six elements, differences between mean shifts were 0.32 V off, where 0.25 was allowed and predicting no change gives 0.44. That supports a large change's direction, and not its size. The other quantities are unchecked. No measured shift was compared for Ge. No measured shift was compared for Th.", "limits": "There is no silicon channel, gate metal or fixed charge, and the layer was put at the interface by hand. The potentials have no explicit long-range electrostatics. PET-MAD's energies favour large dipoles more than r²SCAN's do, so it probably exaggerates differences between layers. The slab's free faces can set its gap. The melt's height is fixed by an assumed volume for each oxide, which the added thickness mostly repeats.", "note": "This is one small glass. Its step scatters from glass to glass by 0.6 to 1.2 V, depending on the layer, so only the mean of many is a prediction. A state's shares are as the DFT code divides it among the atoms, and another division would give other shares.", "zero_of_the_shifts": "The blank only adds HfO₂ to HfO₂, which should shift nothing, yet its vacuum step lies 0.26 ± 0.05 V from that of the stack with no layer, for an unknown cause. So the zero of these shifts is unsure by about that much, and those from the blank were mostly more negative than the measured ones. This layer's mean shift is negative from the blank and positive from the stack with no layer, so the calculation doesn't show which way it moves a threshold.", "threshold_shift_of_all_cells_V": {"mean": -0.106, "standard_error": 0.07, "cells": 124, "mean_from_the_stack_with_no_layer": 0.166}, "r2SCAN": {"vacuum_step_hafnia_less_silica_eV": -1.947, "slab_gap_eV": 3.809, "highest_filled_state_shares": {"Si": 0.03, "O": 0.95, "Hf": 0.0, "Th": 0.02, "Ge": 0.0}, "lowest_empty_state_shares": {"Si": 0.0, "O": 0.4, "Hf": 0.59, "Th": 0.0, "Ge": 0.0}, "threshold_shift_V": 0.035, "largest_force_left_eV_per_angstrom": 0.492, "dopants": {"Ge": {"effective_coordination_number": 3.88, "oxygen_bond_angstrom": 1.797, "share_of_its_oxygens_on_Si": 0.43, "share_of_its_oxygens_on_Hf": 0.38}, "Th": {"effective_coordination_number": 4.96, "oxygen_bond_angstrom": 2.286, "share_of_its_oxygens_on_Si": 0.58, "share_of_its_oxygens_on_Hf": 0.25}}, "Si_O_Si_bridges": 40, "oxygens_on_one_Si": 16, "O_O_bonds": 1}, "structure_from_the_learned_potentials": {"cell_angstrom": [10.5, 10.5, 29.0], "elements": "Si Si O O O O Si Si O Si Si Si O O Si O O O O O Si Si Si O Si Si O O Si Si O Si O O O O O Si Si O O O O O O O O O O O Si O Si O O O Si O O O Si O O O O O O O O Si Si O O O O O O O O Hf Hf O Hf Hf O O Hf O O Hf Hf O O O Hf O O O O O O O Hf O O Hf Hf Hf Hf O O Hf Hf O O O Hf Hf O O O O O O Hf O O Hf Hf O O O O Hf O O Hf O O O Hf O Hf O Th Ge O O Ge Ge O Th O O O Ge O Ge O O O O O O O Ge O O", "tags": "010100010111011111010101011000001110111100011011101101011010000110011010122222112222222112211212121211111112222112212221112122121212211111221111111111111111111111111111", "positions_angstrom": [[0.085, 1.847, 6.259], [8.349, 8.699, 9.148], [5.733, 1.923, 8.922], [1.098, 1.638, 11.581], [9.48, 2.924, 5.628], [9.494, 8.159, 6.199], [8.336, 3.964, 6.255], [1.7, 6.807, 10.103], [6.788, 7.422, 5.97], [2.66, 2.205, 11.286], [6.899, 0.998, 9.658], [3.437, 10.07, 12.669], [6.843, 3.628, 5.68], [2.746, 5.913, 10.999], [5.38, 8.22, 11.141], [2.793, 3.504, 12.258], [4.487, 5.27, 13.109], [5.138, 9.818, 16.398], [8.656, 5.58, 6.151], [10.084, 9.869, 12.371], [0.212, 9.227, 6.55], [9.904, 5.042, 10.546], [4.4, 2.756, 8.527], [8.332, 5.42, 10.549], [8.275, 7.118, 6.631], [0.743, 8.737, 12.366], [8.35, 1.654, 9.422], [4.267, 8.167, 5.188], [3.259, 9.254, 5.938], [3.869, 7.798, 8.306], [1.657, 8.867, 5.827], [5.261, 3.991, 5.941], [10.259, 5.316, 14.797], [6.086, 6.731, 11.059], [1.159, 8.062, 10.974], [4.216, 2.88, 5.316], [4.128, 8.736, 12.048], [6.958, 1.443, 12.751], [7.696, 6.712, 11.295], [3.402, 2.816, 9.886], [1.594, 2.156, 5.71], [10.28, 0.24, 6.063], [2.362, 7.375, 8.734], [4.757, 8.235, 9.612], [8.352, 4.359, 18.235], [8.092, 7.309, 8.251], [7.197, 9.905, 9.175], [3.518, 0.85, 11.647], [9.642, 9.649, 8.625], [3.715, 9.208, 7.509], [0.394, 5.948, 13.427], [6.366, 2.866, 13.118], [5.203, 6.975, 5.867], [0.114, 7.574, 13.364], [8.313, 3.641, 7.836], [0.535, 0.822, 14.52], [2.354, 7.902, 16.384], [0.012, 2.103, 7.861], [8.512, 8.008, 10.6], [4.516, 6.73, 7.307], [3.172, 1.799, 5.987], [5.078, 5.465, 5.242], [3.427, 1.845, 7.598], [0.394, 5.963, 9.64], [10.009, 3.562, 9.938], [3.462, 0.288, 5.431], [4.916, 3.97, 7.554], [1.973, 9.513, 12.985], [3.824, 0.147, 14.12], [9.313, 2.744, 8.729], [3.053, 5.11, 12.414], [0.502, 9.185, 8.169], [5.577, 0.939, 18.265], [4.37, 4.329, 21.999], [1.893, 2.574, 23.757], [4.702, 6.079, 23.811], [9.952, 2.571, 23.812], [1.893, 6.076, 23.758], [2.995, 9.575, 20.126], [9.513, 6.107, 18.6], [3.259, 9.576, 22.284], [7.142, 9.577, 23.756], [5.847, 7.825, 23.386], [0.596, 4.321, 23.387], [4.37, 0.827, 22.0], [1.842, 7.826, 21.798], [0.595, 7.822, 23.385], [8.526, 1.04, 12.915], [3.053, 0.896, 18.19], [0.598, 0.822, 23.387], [8.51, 9.574, 22.284], [0.407, 0.401, 17.567], [8.137, 7.718, 18.183], [9.622, 0.823, 21.999], [4.356, 2.521, 18.569], [7.092, 7.822, 21.798], [8.389, 0.868, 18.248], [1.893, 9.574, 23.757], [0.418, 9.646, 19.802], [7.144, 6.077, 23.758], [7.786, 4.205, 15.058], [2.716, 8.455, 17.912], [6.912, 4.268, 19.708], [9.159, 9.575, 16.097], [2.98, 6.142, 19.863], [1.578, 7.889, 19.651], [1.651, 4.369, 19.656], [3.259, 6.078, 22.284], [5.845, 0.825, 23.386], [4.701, 9.575, 23.811], [7.14, 2.574, 23.756], [4.358, 9.767, 18.432], [9.384, 9.468, 18.292], [9.953, 6.072, 23.809], [1.842, 4.325, 21.801], [1.23, 8.819, 15.733], [8.509, 2.572, 22.285], [8.51, 6.073, 22.284], [4.699, 2.578, 23.812], [8.228, 9.531, 20.082], [2.988, 2.623, 20.148], [2.171, 6.321, 16.769], [9.62, 4.321, 22.0], [5.722, 2.596, 20.082], [3.259, 2.577, 22.284], [7.092, 0.824, 21.8], [0.523, 2.52, 19.469], [5.844, 4.326, 23.387], [9.455, 2.618, 18.17], [7.09, 4.326, 21.801], [0.416, 4.627, 17.924], [1.842, 0.827, 21.799], [9.62, 7.824, 21.997], [6.808, 7.81, 19.688], [8.224, 6.073, 20.183], [5.728, 6.043, 19.746], [6.97, 0.856, 19.728], [5.274, 7.854, 17.963], [4.371, 7.827, 21.997], [9.952, 9.572, 23.811], [1.624, 0.771, 19.602], [0.446, 6.058, 20.034], [4.4, 5.823, 18.213], [5.733, 9.546, 19.894], [5.686, 4.276, 14.686], [1.681, 4.558, 16.411], [0.141, 7.766, 18.172], [9.798, 2.774, 16.246], [0.255, 10.285, 15.865], [5.098, 0.618, 15.177], [10.425, 5.254, 12.057], [8.024, 8.911, 13.606], [1.993, 5.72, 13.514], [10.094, 2.991, 13.38], [6.523, 1.072, 11.23], [5.271, 7.869, 16.047], [3.634, 7.999, 15.412], [9.423, 3.7, 14.813], [8.026, 6.806, 12.864], [6.646, 7.999, 15.046], [8.259, 2.598, 20.121], [5.546, 4.145, 18.099], [4.927, 2.234, 15.805], [5.11, 6.017, 16.282], [6.573, 9.024, 11.929], [10.371, 1.261, 12.891], [3.009, 4.179, 18.073], [6.458, 0.407, 14.009]]}, "structure_after_r2SCAN": {"cell_angstrom": [10.5, 10.5, 29.0], "elements": "Si Si O O O O Si Si O Si Si Si O O Si O O O O O Si Si Si O Si Si O O Si Si O Si O O O O O Si Si O O O O O O O O O O O Si O Si O O O Si O O O Si O O O O O O O O Si Si O O O O O O O O Hf Hf O Hf Hf O O Hf O O Hf Hf O O O Hf O O O O O O O Hf O O Hf Hf Hf Hf O O Hf Hf O O O Hf Hf O O O O O O Hf O O Hf Hf O O O O Hf O O Hf O O O Hf O Hf O Th Ge O O Ge Ge O Th O O O Ge O Ge O O O O O O O Ge O O", "tags": "010100010111011111010101011000001110111100011011101101011010000110011010122222112222222112211212121211111112222112212221112122121212211111221111111111111111111111111111", "positions_angstrom": [[0.085, 1.847, 6.259], [8.364, 8.714, 9.11], [5.733, 1.923, 8.922], [1.097, 1.736, 11.284], [9.48, 2.924, 5.628], [9.494, 8.159, 6.199], [8.336, 3.964, 6.255], [1.67, 6.76, 10.028], [6.788, 7.422, 5.97], [2.661, 2.268, 11.142], [6.903, 0.992, 9.609], [3.502, 10.188, 12.505], [6.843, 3.628, 5.68], [2.744, 5.818, 10.822], [5.45, 8.267, 11.084], [2.773, 3.499, 12.21], [4.535, 5.278, 12.898], [5.213, 9.892, 16.075], [8.656, 5.58, 6.151], [10.212, 9.977, 12.171], [0.212, 9.227, 6.55], [9.886, 5.084, 10.451], [4.4, 2.756, 8.527], [8.316, 5.437, 10.487], [8.275, 7.118, 6.631], [0.841, 8.826, 12.256], [8.362, 1.647, 9.424], [4.267, 8.167, 5.188], [3.259, 9.254, 5.938], [3.869, 7.798, 8.306], [1.657, 8.867, 5.827], [5.261, 3.991, 5.941], [10.421, 5.338, 14.622], [6.131, 6.77, 11.039], [1.2, 8.007, 10.942], [4.216, 2.88, 5.316], [4.229, 8.84, 11.989], [7.035, 1.5, 12.626], [7.743, 6.747, 11.247], [3.407, 2.954, 9.825], [1.594, 2.156, 5.71], [10.28, 0.24, 6.063], [2.362, 7.375, 8.734], [4.787, 8.238, 9.581], [8.708, 4.496, 17.798], [8.092, 7.309, 8.251], [7.201, 9.907, 9.117], [3.503, 0.892, 11.408], [9.648, 9.667, 8.598], [3.715, 9.208, 7.509], [0.478, 6.099, 13.275], [6.455, 2.922, 13.002], [5.203, 6.975, 5.867], [0.2, 7.722, 13.333], [8.313, 3.641, 7.836], [0.794, 1.141, 14.132], [2.541, 8.078, 15.946], [0.012, 2.103, 7.861], [8.584, 8.033, 10.561], [4.516, 6.73, 7.307], [3.172, 1.799, 5.987], [5.078, 5.465, 5.242], [3.427, 1.845, 7.598], [0.354, 5.976, 9.497], [10.001, 3.578, 9.929], [3.462, 0.288, 5.431], [4.916, 3.97, 7.554], [2.075, 9.578, 12.878], [3.905, 0.459, 13.872], [9.313, 2.744, 8.729], [3.084, 5.103, 12.254], [0.502, 9.185, 8.169], [5.882, 1.001, 17.856], [4.743, 4.476, 21.548], [2.266, 2.721, 23.306], [5.075, 6.226, 23.36], [10.325, 2.718, 23.36], [2.267, 6.223, 23.306], [3.318, 9.692, 19.7], [9.87, 6.241, 18.114], [3.632, 9.722, 21.833], [7.515, 9.724, 23.304], [6.22, 7.972, 22.934], [0.969, 4.468, 22.935], [4.743, 0.974, 21.549], [2.215, 7.973, 21.347], [0.968, 7.969, 22.934], [8.6, 1.064, 12.717], [3.371, 0.988, 17.761], [0.971, 0.969, 22.935], [8.883, 9.722, 21.832], [0.662, 0.831, 17.209], [8.49, 7.88, 17.72], [9.995, 0.97, 21.548], [4.71, 2.655, 18.027], [7.466, 7.969, 21.347], [8.673, 0.996, 17.838], [2.266, 9.721, 23.306], [0.779, 9.831, 19.332], [7.517, 6.224, 23.307], [7.868, 4.451, 14.78], [3.106, 8.342, 17.511], [7.288, 4.398, 19.247], [9.5, 9.827, 15.726], [3.357, 6.301, 19.538], [1.903, 8.025, 19.232], [2.006, 4.48, 19.184], [3.632, 6.225, 21.833], [6.218, 0.972, 22.935], [5.074, 9.722, 23.359], [7.513, 2.721, 23.304], [4.668, 9.859, 18.11], [9.718, 9.62, 17.88], [10.326, 6.22, 23.357], [2.215, 4.472, 21.35], [1.629, 9.315, 15.56], [8.882, 2.719, 21.834], [8.883, 6.22, 21.832], [5.072, 2.725, 23.361], [8.592, 9.653, 19.65], [3.364, 2.749, 19.674], [1.932, 6.61, 16.042], [9.993, 4.468, 21.549], [6.087, 2.736, 19.57], [3.633, 2.724, 21.832], [7.465, 0.971, 21.348], [0.861, 2.7, 19.132], [6.218, 4.473, 22.936], [9.807, 2.711, 17.776], [7.463, 4.473, 21.35], [0.738, 4.685, 17.451], [2.215, 0.974, 21.348], [9.994, 7.971, 21.545], [7.189, 7.954, 19.246], [8.633, 6.237, 19.722], [6.138, 6.17, 19.41], [7.282, 0.989, 19.294], [5.641, 7.978, 17.631], [4.744, 7.974, 21.546], [10.325, 9.719, 23.359], [1.965, 0.971, 19.169], [0.825, 6.179, 19.529], [4.755, 5.985, 17.956], [6.091, 9.674, 19.528], [5.748, 4.376, 14.499], [1.831, 4.816, 15.821], [0.465, 7.947, 17.785], [9.857, 2.798, 15.813], [0.534, 10.671, 15.519], [5.188, 0.758, 14.967], [10.464, 5.44, 11.919], [8.212, 9.015, 13.42], [2.069, 5.84, 13.309], [9.98, 3.145, 12.972], [6.502, 1.064, 11.171], [5.41, 7.986, 15.706], [3.816, 8.105, 14.948], [9.434, 3.808, 14.474], [8.143, 6.853, 12.79], [6.883, 8.111, 14.89], [8.626, 2.736, 19.682], [5.916, 4.321, 17.65], [5.037, 2.347, 15.706], [5.155, 6.183, 15.957], [6.664, 9.066, 11.83], [10.407, 1.416, 12.591], [3.377, 4.411, 17.68], [6.593, 0.497, 13.911]]}, "run_times": ["melt and quench of 2 cells with the learned potential PET-MAD, 64 runs (168 atoms): 2,076 to 5,942 s each on 4 vCPUs (AMD EPYC, Intel Xeon).", "r²SCAN relaxation, 127 runs (168 atoms): 163 to 1,431 s each on 16 vCPUs (AMD EPYC, Intel Xeon).", "HSE06 single point, 4 runs (168 atoms): 518 to 877 s each on 16 vCPUs (AMD EPYC, Intel Xeon)."]}